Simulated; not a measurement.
{"material": "Rh(111) on HfO₂(110) (polar orthorhombic hafnia structure)", "family": "metal films on oxides and halides", "design": {"metal": "Rh(111)", "substrate": "o-HfO2(110)"}, "interface": "Rh(111) on HfO₂(110) (polar orthorhombic hafnia structure)", "metal_structure": "fcc", "model": "A clean film on a clean face, at 0 K. It is strained to a common cell with at least six of its atoms to a layer, and never to a smaller one or a multiple of that, even where the two lattices match, so it usually meets the face at many different sites. The work of adhesion is the work to part them, or twice the metal's surface energy if that is less. The contact angle follows from it by the Young–Dupré equation.", "method": "r²SCAN+rVV10 with PAW at 450 eV, in the DFT code. The learned potential PET-MAD searched for the face's reconstruction and the film's placing, and DFT relaxed the lowest that it found, with the ceramic's lower half held and the film's outer layers rigid. There is no dipole correction. Each material's crystal and surface energy, and an insulator's band edges, were calculated once beforehand, and aren't among this design's timed runs.", "check_against_measurements": {"summary": "The work of adhesion was compared with published wetting, mostly read at second hand (Harding 1970, Ogino 1973, Li 1992, Gladkikh 2015, and others). Nearly all is of liquid drops, whose works were divided by 0.78, the median ratio of the liquids' measured tensions to the calculated surface energies. On 46 pairs, changes were 0.73 J/m² off, against 0.84 for predicting none, but changes of substrate alone were no better than predicting none, and Fe, Co and Ni on silica came out about 1 J/m² too low. So the least change is supported only for a change of metal. A single contact angle, fitted to all pairs, does better, at 0.60. Pairs that reacted in the laboratory were left out, though some are allowed here, such as Ti on MgO. The angle was not scored, and the height and the barrier are unchecked. Three pairs that were found later, on Y₂O₃ and BaTiO₃, were missed by 0.4 to 0.6 J/m², and leave those figures nearly as they are. Only 16 of the listed crystals were compared, so the rest are unchecked, as are films of Sb, Bi and compounds.", "properties": {"work of adhesion": {"bar": "missed, with an error in a change of 0.73 J/m² where at most 0.45 was allowed, and 73% of signs right where 80% were needed", "least_change_taken_as_resolved": "0.8 J/m²"}}, "failed": {"a work of adhesion's change between two substrates": "an error in a change of 0.68 J/m², against a bar of 0.45 and 0.60 for predicting no change"}}, "work_of_adhesion_J_per_m2": 1.86, "work_to_part_J_per_m2": 1.86, "work_to_part_before_sides_relax_J_per_m2": 2.41, "work_to_part_by_PET_MAD_J_per_m2": 1.27, "given_back_as_sides_relax_J_per_m2": {"film": 0.13, "ceramic": 0.42}, "contact_angle_degrees": 108, "metal_surface_energy_J_per_m2": 2.67, "ceramic_surface_energy_mean_of_both_faces_J_per_m2": 2.02, "first_layer_above_highest_ceramic_atom_angstrom": 2.09, "first_layer_to_nearest_ceramic_atom": {"Rh–O": {"least_angstrom": 2.05, "mean_angstrom": 2.67, "film_atoms": 12, "film_atoms_near_the_least": 6, "near_means_within_angstrom": 0.35}, "Rh–Hf": {"least_angstrom": 2.65, "mean_angstrom": 3.08, "film_atoms": 12, "film_atoms_near_the_least": 4, "near_means_within_angstrom": 0.35}}, "in_the_top_angstrom_of_a_cell_of_the_bare_face": "4 O and 2 Hf", "area_angstrom2": 73.1, "film_principal_strains": [0.0415, -0.0583], "angle_as_laid_between_film_shortest_in_plane_bond_and_face_shortest_repeat_degrees": 0.0, "k_mesh": [5, 2, 1], "electron_barrier_with_HSE06_edges_eV": 3.24, "ceramic_HSE06_gap_on_its_mesh_eV": 6.14, "barrier_range_over_the_middle_atoms_eV": 0.45, "barrier_definition": "The bulk's HSE06 conduction edge, lined up on the electrostatic potential at the slab's middle atoms, less the slab's r²SCAN+rVV10 Fermi level. The range is the span of those atoms' line-ups. That span is between single sites of a thin, relaxed slab, and isn't the mean's error. In 173 test designs the innermost atoms alone moved the mean by at most about 0.25 eV.", "bulk_HSE06_and_r2SCAN_edges_seconds_on_16_CPUs": 103, "crystals": ["HfO₂ is indexed in Pca21, with a = 5.230 Å, b = 5.018 Å, c = 5.045 Å, as DFT relaxed it. It started from the Materials Project's entry mp-685097, which PET-MAD relaxed first."], "structure_relaxed_by_PET_MAD": {"cell_angstrom": [[0.0, 5.045, 0.0], [-14.496, 0.0, 0.0], [0.0, 0.0, 29.141]], "elements": ["O", "O", "O", "O", "O", "O", "Hf", "Hf", "Hf", "Hf", "O", "O", "O", "O", "Hf", "Hf", "Hf", "Hf", "O", "O", "O", "O", "O", "O", "O", "O", "O", "O", "O", "O", "Hf", "Hf", "Hf", "Hf", "O", "O", "O", "O", "Hf", "Hf", "Hf", "Hf", "O", "O", "O", "O", "O", "O", "O", "O", "O", "O", "O", "O", "Hf", "Hf", "Hf", "Hf", "O", "O", "O", "O", "Hf", "Hf", "Hf", "Hf", "O", "O", "O", "O", "O", "O", "Rh", "Rh", "Rh", "Rh", "Rh", "Rh", "Rh", "Rh", "Rh", "Rh", "Rh", "Rh", "Rh", "Rh", "Rh", "Rh", "Rh", "Rh", "Rh", "Rh", "Rh", "Rh", "Rh", "Rh", "Rh", "Rh", "Rh", "Rh", "Rh", "Rh", "Rh", "Rh", "Rh", "Rh", "Rh", "Rh", "Rh", "Rh", "Rh", "Rh", "Rh", "Rh", "Rh", "Rh", "Rh", "Rh", "Rh", "Rh"], "positions_angstrom": [[-2.454, 1.201, 5.5], [-9.702, 1.201, 5.5], [-6.848, 3.395, 5.515], [-14.096, 3.395, 5.515], [-2.361, 3.814, 5.672], [-9.609, 3.814, 5.672], [-4.039, 0.007, 5.947], [-11.287, 0.007, 5.947], [-0.706, 4.972, 5.973], [-7.954, 4.972, 5.973], [-5.944, 0.827, 6.04], [-13.192, 0.827, 6.04], [-4.441, 3.233, 6.796], [-11.689, 3.233, 6.796], [-2.484, 2.509, 7.228], [-9.733, 2.509, 7.228], [-6.286, 2.542, 7.247], [-13.534, 2.542, 7.247], [-0.796, 1.267, 7.596], [-8.044, 1.267, 7.596], [-3.631, 0.718, 7.706], [-10.879, 0.718, 7.706], [-0.757, 3.81, 7.702], [-8.005, 3.81, 7.702], [-5.897, 1.255, 9.059], [-13.146, 1.255, 9.059], [-3.083, 3.217, 9.101], [-10.331, 3.217, 9.101], [-5.81, 3.787, 9.154], [-13.059, 3.787, 9.154], [-0.362, 0.016, 9.394], [-7.61, 0.016, 9.394], [-4.152, 5.023, 9.566], [-11.4, 5.023, 9.566], [-2.184, 0.693, 9.977], [-9.432, 0.693, 9.977], [-0.681, 3.223, 10.433], [-7.924, 3.239, 10.439], [-5.976, 2.52, 10.855], [-13.237, 2.509, 10.85], [-2.497, 2.501, 11.009], [-9.742, 2.53, 10.998], [-4.323, 1.244, 11.242], [-11.573, 1.258, 11.232], [-7.045, 0.74, 11.293], [-14.304, 0.701, 11.306], [-4.204, 3.762, 11.319], [-11.46, 3.778, 11.328], [-2.169, 1.218, 12.732], [-9.428, 1.31, 12.706], [-6.49, 3.29, 12.734], [-13.752, 3.205, 12.736], [-2.038, 3.721, 12.797], [-9.29, 3.821, 12.791], [-3.853, -0.072, 13.056], [-11.083, 0.005, 13.028], [-0.375, 4.958, 13.123], [-7.612, 5.08, 13.126], [-5.625, 0.695, 13.692], [-12.902, 0.652, 13.629], [-4.133, 3.156, 14.136], [-11.422, 3.293, 14.185], [-2.197, 2.392, 14.509], [-9.459, 2.558, 14.488], [-6.042, 2.539, 14.585], [-13.262, 2.411, 14.586], [-0.52, 1.154, 14.777], [-7.774, 1.409, 14.63], [-3.131, 0.527, 14.931], [-10.446, 0.779, 14.893], [-0.472, 3.614, 14.9], [-7.726, 3.879, 14.93], [-17.648, 4.746, 16.805], [-17.62, 7.267, 17.194], [-19.989, 5.93, 17.136], [-22.394, 4.576, 16.924], [-19.974, 8.47, 17.156], [-22.404, 7.098, 17.166], [-24.914, 5.887, 16.917], [-27.259, 4.683, 17.108], [-24.802, 8.422, 17.184], [-27.2, 7.204, 17.198], [-15.12, 5.997, 17.004], [-15.181, 8.532, 16.986], [-16.057, 4.705, 19.182], [-16.0, 7.227, 19.249], [-18.449, 5.953, 19.311], [-20.91, 4.673, 19.293], [-18.402, 8.493, 19.304], [-20.832, 7.192, 19.313], [-23.32, 5.869, 19.216], [-25.725, 4.671, 19.293], [-23.253, 8.406, 19.277], [-25.651, 7.183, 19.32], [-28.143, 5.94, 19.296], [-28.127, 8.47, 19.295], [-14.48, 4.673, 21.454], [-14.48, 7.196, 21.454], [-16.896, 5.934, 21.454], [-19.312, 4.673, 21.454], [-16.896, 8.457, 21.454], [-19.312, 7.196, 21.454], [-21.728, 5.934, 21.454], [-24.144, 4.673, 21.454], [-21.728, 8.457, 21.454], [-24.144, 7.196, 21.454], [-26.56, 5.934, 21.454], [-26.56, 8.457, 21.454], [-17.701, 4.673, 23.641], [-17.701, 7.196, 23.641], [-20.117, 5.934, 23.641], [-22.533, 4.673, 23.641], [-20.117, 8.457, 23.641], [-22.533, 7.196, 23.641], [-24.949, 5.934, 23.641], [-27.366, 4.673, 23.641], [-24.949, 8.457, 23.641], [-27.366, 7.196, 23.641], [-15.285, 5.934, 23.641], [-15.285, 8.457, 23.641]]}, "structure_relaxed_by_DFT": {"cell_angstrom": [[0.0, 5.045, 0.0], [-14.496, 0.0, 0.0], [0.0, 0.0, 29.141]], "elements": ["O", "O", "O", "O", "O", "O", "Hf", "Hf", "Hf", "Hf", "O", "O", "O", "O", "Hf", "Hf", "Hf", "Hf", "O", "O", "O", "O", "O", "O", "O", "O", "O", "O", "O", "O", "Hf", "Hf", "Hf", "Hf", "O", "O", "O", "O", "Hf", "Hf", "Hf", "Hf", "O", "O", "O", "O", "O", "O", "O", "O", "O", "O", "O", "O", "Hf", "Hf", "Hf", "Hf", "O", "O", "O", "O", "Hf", "Hf", "Hf", "Hf", "O", "O", "O", "O", "O", "O", "Rh", "Rh", "Rh", "Rh", "Rh", "Rh", "Rh", "Rh", "Rh", "Rh", "Rh", "Rh", "Rh", "Rh", "Rh", "Rh", "Rh", "Rh", "Rh", "Rh", "Rh", "Rh", "Rh", "Rh", "Rh", "Rh", "Rh", "Rh", "Rh", "Rh", "Rh", "Rh", "Rh", "Rh", "Rh", "Rh", "Rh", "Rh", "Rh", "Rh", "Rh", "Rh", "Rh", "Rh", "Rh", "Rh", "Rh", "Rh"], "positions_angstrom": [[-2.454, 1.201, 5.5], [-9.702, 1.201, 5.5], [-6.848, 3.395, 5.515], [-14.096, 3.395, 5.515], [-2.361, 3.814, 5.672], [-9.609, 3.814, 5.672], [-4.039, 0.007, 5.947], [-11.287, 0.007, 5.947], [-0.706, 4.972, 5.973], [-7.954, 4.972, 5.973], [-5.944, 0.827, 6.04], [-13.192, 0.827, 6.04], [-4.441, 3.233, 6.796], [-11.689, 3.233, 6.796], [-2.484, 2.509, 7.228], [-9.733, 2.509, 7.228], [-6.286, 2.542, 7.247], [-13.534, 2.542, 7.247], [-0.796, 1.267, 7.596], [-8.044, 1.267, 7.596], [-3.631, 0.718, 7.706], [-10.879, 0.718, 7.706], [-0.757, 3.81, 7.702], [-8.005, 3.81, 7.702], [-5.897, 1.255, 9.059], [-13.146, 1.255, 9.059], [-3.083, 3.217, 9.101], [-10.331, 3.217, 9.101], [-5.81, 3.787, 9.154], [-13.059, 3.787, 9.154], [-0.362, 0.016, 9.394], [-7.61, 0.016, 9.394], [-4.152, 5.023, 9.566], [-11.4, 5.023, 9.566], [-2.184, 0.693, 9.977], [-9.432, 0.693, 9.977], [-0.681, 3.205, 10.398], [-7.925, 3.218, 10.401], [-5.983, 2.524, 10.852], [-13.234, 2.513, 10.84], [-2.497, 2.513, 11.004], [-9.738, 2.544, 10.995], [-4.329, 1.251, 11.235], [-11.568, 1.266, 11.229], [-7.033, 0.726, 11.286], [-14.286, 0.686, 11.288], [-4.214, 3.768, 11.306], [-11.468, 3.784, 11.315], [-2.159, 1.221, 12.695], [-9.393, 1.322, 12.687], [-6.526, 3.307, 12.704], [-13.784, 3.195, 12.698], [-2.034, 3.731, 12.756], [-9.28, 3.837, 12.753], [-3.86, -0.054, 13.031], [-11.078, 0.02, 13.009], [-0.388, 4.966, 13.102], [-7.629, 5.115, 13.139], [-5.64, 0.7, 13.692], [-12.906, 0.636, 13.62], [-4.133, 3.13, 14.03], [-11.431, 3.265, 14.076], [-2.213, 2.406, 14.474], [-9.481, 2.582, 14.465], [-6.03, 2.568, 14.544], [-13.261, 2.417, 14.533], [-0.531, 1.164, 14.744], [-7.783, 1.444, 14.704], [-3.109, 0.498, 14.882], [-10.415, 0.757, 14.85], [-0.478, 3.619, 14.864], [-7.739, 3.91, 14.891], [-17.594, 4.725, 16.805], [-17.554, 7.228, 17.094], [-19.939, 5.888, 17.045], [-22.354, 4.524, 16.912], [-19.924, 8.437, 17.056], [-22.37, 7.04, 16.965], [-24.853, 5.854, 16.895], [-27.207, 4.653, 17.039], [-24.787, 8.398, 17.066], [-27.151, 7.174, 17.095], [-15.081, 5.974, 16.918], [-15.134, 8.511, 16.934], [-16.007, 4.685, 19.115], [-15.973, 7.205, 19.159], [-18.414, 5.938, 19.219], [-20.854, 4.649, 19.199], [-18.36, 8.469, 19.198], [-20.818, 7.169, 19.191], [-23.255, 5.855, 19.124], [-25.674, 4.642, 19.201], [-23.218, 8.382, 19.157], [-25.607, 7.16, 19.22], [-28.098, 5.918, 19.197], [-28.089, 8.446, 19.195], [-14.454, 4.654, 21.353], [-14.454, 7.176, 21.353], [-16.87, 5.915, 21.353], [-19.286, 4.654, 21.353], [-16.87, 8.437, 21.353], [-19.286, 7.176, 21.353], [-21.702, 5.915, 21.353], [-24.118, 4.654, 21.353], [-21.702, 8.437, 21.353], [-24.118, 7.176, 21.353], [-26.534, 5.915, 21.353], [-26.534, 8.437, 21.353], [-17.676, 4.654, 23.54], [-17.676, 7.176, 23.54], [-20.092, 5.915, 23.54], [-22.508, 4.654, 23.54], [-20.092, 8.437, 23.54], [-22.508, 7.176, 23.54], [-24.924, 5.915, 23.54], [-27.34, 4.654, 23.54], [-24.924, 8.437, 23.54], [-27.34, 7.176, 23.54], [-15.26, 5.915, 23.54], [-15.26, 8.437, 23.54]]}, "run_times": ["search of a film's placings with PET-MAD (120 atoms): 109 s on 16 vCPUs (AMD EPYC).", "r²SCAN+rVV10 relaxation of a slab, 5 runs (48 to 120 atoms): 32 to 478 s each on 16 vCPUs (AMD EPYC, Intel Xeon).", "r²SCAN+rVV10 levels of a slab (120 atoms): 144 s on 16 vCPUs (AMD EPYC)."]}